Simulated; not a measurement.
{"formula": "Ga4AlSb5", "space_group": "R3m", "property": "point defect", "of": {"defect": "Sb on Al's site"}, "method": {"name": "r²SCAN+rVV10 supercell at one k-point, searched from several starting structures in PBEsol, corrected for its size, and set against HSE06's band edges", "program": "VASP 6.6.1, with our DFT code for the band edges and the permittivity, and pydefect 0.10.1 for the correction", "known_error": "This sort of defect wasn't checked systematically, but donors' levels deeper than 0.1 eV were 0.4 eV from measured ones on average, and anion vacancies' 0.6 eV; formation energies were 0.5 eV off for Schottky and Frenkel pairs, nearly all in halides, and a like calculation of neutral oxygen vacancies was 0.8 eV off."}, "notes": ["Charges from +2 to 0 were calculated, in a supercell of 70 atoms whose images lie 11.4 Å apart. There, at one mean-value k-point, away from Γ, VASP relaxed twelve defect structures with PBEsol, and then, with r²SCAN+rVV10, the best at each charge that the defect held. A relaxation stops, often at its first step in the second functional, once it is predicted to gain under 4 meV more in the first or 8 meV in the second, and that gain is counted. One that runs out of steps may have up to 50 meV left. The size correction (after Kumagai and Oba) uses a static permittivity of 15.0 to 15.2 by axis.", "Only the nearest neighbours are listed, so longer bonds may be left out.", "The remaining notes are on the crystal's structure and ground state.", "Without spin–orbit coupling, a narrow gap in r²SCAN+rVV10 of a compound of Sb, Te, Hg or Tl can be too wide as well as too narrow.", "With spin–orbit coupling a gap in r²SCAN+rVV10 is usually too narrow, so it needn't be nearer the real one than the gap without."], "caution": "Some of these results are doubtful; see the notes after them.", "values": {"host_band_gap_eV": 0.96, "stable_charges": [2, 1, 0], "further_charges_may_be_stable": true, "transition_levels": [{"charges": "+2/+1", "above_valence_band_eV": 0.21, "below_conduction_band_eV": 0.75}, {"charges": "+1/0", "above_valence_band_eV": 0.8, "below_conduction_band_eV": 0.17}], "formation_energy_with_fermi_level_at_valence_band_top_eV": {"+2": 0.76, "+1": 0.96, "0": 1.76}, "formation_energy_with_fermi_level_in_mid_gap_eV": 1.45, "growth_for_these_energies": {"favours_the_defect": "most", "chemical_potentials_from_elements_at_0_K_eV": {"Sb": 0.0, "Al": -0.47}, "in_equilibrium_with": ["elemental Sb", "solid AlSb from the Materials Project"]}, "opposite_growth": {"chemical_potentials_from_elements_at_0_K_eV": {"Sb": -0.41, "Al": -0.06}, "in_equilibrium_with": ["elemental Ga", "solid AlSb from the Materials Project", "solid GaSb from the Materials Project"], "adds_to_formation_energy_eV": 0.83}, "unpaired_electrons": {"+2": 0, "+1": 1, "0": 0}, "capture_of_a_carrier": {"charge_before": 2, "captures": "electron", "zero_phonon_line_eV": 0.75, "relaxation_energy_eV": 0.09, "mean_phonon_energy_meV": 22, "huang_rhys_factor": 4.0, "classical_barrier_to_nonradiative_capture_eV": 1.23, "emission_peak_if_radiative_eV": 0.66, "emission_width_at_300_K_eV": 0.17}}, "structure": {"cell": {"a": 4.325, "c": 52.961}, "sites": [["Ga", "3a", 0, 0, 0], ["Ga", "3a", 0, 0, 0.2004], ["Ga", "3a", 0, 0, 0.3998], ["Ga", "3a", 0, 0, 0.6002], ["Al", "3a", 0, 0, 0.8], ["Sb", "3a", 0, 0, 0.0499], ["Sb", "3a", 0, 0, 0.2503], ["Sb", "3a", 0, 0, 0.4498], ["Sb", "3a", 0, 0, 0.6501], ["Sb", "3a", 0, 0, 0.8504]], "relaxed_in": "r²SCAN+rVV10", "starting_structure": "a guess, made by putting other elements into another crystal's structure, and relaxing or resizing it with learned potentials"}, "ground_state": {"method": "r²SCAN+rVV10", "program": "our DFT code", "energy_above_hull_meV_per_atom": 1, "magnetic_order": "none"}, "notes_on_the_results": {"notes": ["Aligned by the mean electrostatic potential, HSE06's valence-band top lies 0.15 eV below r²SCAN+rVV10's, and its conduction-band bottom 0.21 eV above r²SCAN+rVV10's, whose gap is 0.60 eV with the supercell's settings. These values leave out spin–orbit coupling, which narrows the ground state's gap by 0.21 eV. Unless it is said below, a deep level stays put while those edges move, so its depth changes by that edge's shift.", "At a charge of +2, it has 4 Sb at 2.82 to 2.86 Å, where Al had 4 Sb at 2.66 Å. At a charge of +1, with one unpaired electron and 73% of the atoms' spin on five Sb, it has 4 Sb at 2.86 to 2.89 Å, where Al had 4 Sb at 2.66 Å. At a charge of 0, it has 3 Sb at 2.80 to 2.82 Å, 2 Al at 3.26 Å and 1 Ga at 3.34 Å, where Al had 4 Sb at 2.66 Å (of which 1 Sb is now 3.86 Å away), and lies 1.6 Å off the site.", "At a charge of +2 the defect can capture an electron from the conduction-band bottom, which frees 0.75 eV. The atoms then move, by 1.7 amu^½ Å in mass-weighted distance, and give 0.09 eV to phonons, so the emission peaks at 0.66 eV. By the forces that set off that motion, the phonons' mean energy is 22 meV, and so the Huang–Rhys factor is 4.0. That makes the band 0.11 eV wide at half its height in the cold, and 0.17 eV at 300 K. The two states' parabolas cross 1.2 eV up, which is the classical barrier to capture without light. Any error in HSE06's gap passes into these energies. Stiff modes rule the phonons' mean energy, so the Huang–Rhys factor is a lower bound. In our tests in GaN, this method's emission peaks were 0.15 to 0.9 eV too low.", "No run was made at a negative charge, since the search stops where PBEsol shows no level of the defect's own for more electrons, so such a state isn't ruled out. That near the valence-band top, and at so high a charge, (+2/+1) may not lie in the gap at all, given the error of the correction for the cell's size. Not every starting structure settled in the search for a distortion that traps an electron at a charge of +2, so a lower state at a charge of +1 may have been missed."]}, "run_times": {"this_property": ["Our DFT code, r²SCAN single point, 2 runs (10 atoms): 9 s (49 k-points) and 15 s (169 k-points) on 4 vCPUs (AMD EPYC).", "Our DFT code, r²SCAN single point with band energies, 3 runs (10 atoms, 100 k-points): from 14 s (bands at 7 k-points) to 27 s (bands at 55 k-points) on 4 vCPUs (AMD EPYC), summing to 57 s.", "Our DFT code, HSE06 single point with band energies (10 atoms, 64 k-points, bands at 2 k-points): 2.0 min on 16 vCPUs (AMD EPYC).", "Our DFT code, r²SCAN DFPT Γ-point phonons, permittivity and Born charges with their ground state (10 atoms, 169 k-points, further k-points of its own for the field's response): 4.4 min on 16 vCPUs (AMD EPYC).", "pydefect, finite-size charge corrections, 11 runs: 2 to 3 s each on 4 vCPUs (AMD EPYC), summing to 26 s.", "Its runs, timed or not, include those on the perfect crystal, and any on an element, but not those behind its hull of competing phases."]}}